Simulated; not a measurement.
{"material": "amorphous C₈₀Si₂₀ at 2.629 g/cm³", "family": "covalent amorphous films", "design": {"base": "C", "second": "Si", "second_percent": 20, "third": null, "third_percent": 0, "fourth": null, "fourth_percent": 0, "packing": 89}, "nominal_atomic_percent": {"C": 80.0, "Si": 20.0}, "method": "One cell of this glass, which learned potentials quenched from the melt and DFT then relaxed. One cell's values scatter about the glass's. Springs hindered gas molecules from forming while it was hot, and where there is Si they also hinder any O from bonding to C or H. The density is an input. So fast a quench leaves far more dangling bonds than a real film has, and the composition may really crystallise or unmix. VASP then calculated the cells in r²SCAN+rVV10 at one k-point, without spin. A learned potential proposes how the ions follow a strain or a field, and directions in which it slides are pinned. That can leave one cell's modulus a fifth too high. The moduli are Voigt's averages, an upper bound. Neighbours are counted within 0.4 Å of the sum of their covalent radii but not across four-membered rings, and their means are over the atoms other than hydrogen. The mean bond length averages each kind of bond's median, and leaves out bonds to hydrogen. The formation energy is from the elements' crystals and molecules, with no correction. The electrons' responses are plain r²SCAN's. The spectrum is of independent electrons on a finer mesh, with the empty bands raised by HSE06's shift. The index is at 633 nm, from ε∞ in a finite field, with that spectrum's dispersion.", "check_against_measurements": {"summary": "Against measurements on deposited films, at their measured densities, this method's mean error, and its root-mean-square error in a change, were: Young's modulus 15% high and 31% (9 cases, and 4 with no value); index 31% high and 76% (10 cases, and 7 with no value); dielectric constant κ 4% low and 23% (13 cases, and 1 with no value). Over amorphous materials of all sorts, they were 1% high and 2% for 50 bond lengths, and 1% high and 13% for 53 coordination numbers. The index did no better than predicting no change. No formation energy or thermal conductivity was compared.", "properties": {"Young's modulus": {"bar": "missed, with an error in a change of 31%, against a bar of 22% and 143% for predicting no change", "least_change_taken_as_resolved": "37%"}, "dielectric constant κ": {"bar": "missed, with an error in a change of 23%, against a bar of 15% and 40% for predicting no change", "least_change_taken_as_resolved": "27%"}, "mean bond length": {"bar": "missed, with an error in a change of 2.7% among films, against a bar of 2% and 22% for predicting no change", "least_change_taken_as_resolved": "4%"}, "mean coordination number": {"bar": "missed, with an error in a change of 13% (15% among films), against a bar of 10% and 69% for predicting no change", "least_change_taken_as_resolved": "17%"}}, "failed": {"refractive index": "an error in a change of 76%, against a bar of 3.5% and 18% for predicting no change"}}, "atoms_in_the_cell": {"C": 80, "Si": 20}, "density_g_per_cm3": 2.629, "youngs_modulus_gpa": 280.37, "mean_coordination": 3.58, "mean_bond_length_angstrom": 1.68, "formation_energy_ev_per_atom": 0.592, "pressure_gpa": 2.731, "bulk_modulus_gpa": 196.834, "shear_modulus_gpa": 111.029, "hse06_gap_between_levels_at_gamma_ev": 0.489, "failures": ["It gave no response to a field. Its ε∞ was very uneven or far too large, as a level in the gap can make it, and is left out."], "structure_from_the_learned_potential": {"cubic_cell_side_angstrom": 9.871, "positions_angstrom": {"C": [[2.9, 4.449, 6.168], [8.148, 3.542, 7.513], [4.552, 6.137, 3.928], [8.07, 3.145, 9.084], [0.959, 8.608, 8.771], [9.502, 0.164, 1.935], [5.429, 0.979, 7.102], [2.339, 5.717, 5.961], [1.818, 7.55, 8.687], [1.568, 8.501, 2.229], [3.992, 8.571, 2.004], [5.504, 6.885, 5.947], [8.112, 7.881, 1.298], [6.941, 9.328, 8.893], [8.307, 1.57, 9.383], [2.698, 9.335, 2.084], [7.396, 1.213, 0.784], [8.704, 3.901, 1.637], [3.139, 7.845, 9.254], [6.678, 3.336, 9.633], [0.312, 1.101, 6.513], [1.54, 3.041, 2.11], [3.219, 9.561, 4.691], [7.24, 8.991, 1.663], [5.264, 2.478, 1.773], [0.57, 7.232, 5.949], [9.321, 3.437, 5.218], [4.922, 3.773, 2.475], [1.808, 7.945, 5.656], [4.054, 4.014, 6.945], [7.648, 0.716, 8.228], [2.686, 0.887, 2.018], [0.279, 9.679, 8.893], [0.544, 2.907, 4.328], [3.983, 5.946, 2.66], [8.068, 0.432, 1.964], [4.251, 8.673, 4.431], [4.288, 7.238, 4.995], [2.886, 6.993, 5.609], [0.535, 5.289, 8.497], [9.094, 7.632, 2.407], [6.082, 5.56, 5.718], [5.476, 5.179, 4.406], [1.933, 7.154, 2.117], [7.572, 3.334, 2.105], [1.522, 1.657, 1.779], [3.928, 4.657, 2.054], [0.364, 1.103, 1.184], [6.651, 2.597, 1.125], [1.685, 6.154, 8.763], [6.59, 9.747, 0.468], [5.02, 8.986, 3.186], [3.438, 7.079, 1.837], [0.162, 8.84, 2.343], [5.735, 4.001, 8.94], [3.333, 6.811, 0.355], [0.677, 2.467, 7.085], [2.781, 5.621, 9.597], [7.157, 3.595, 3.531], [6.085, 7.696, 6.859], [7.362, 7.256, 7.485], [0.902, 5.909, 6.141], [6.674, 1.491, 7.373], [9.536, 3.602, 6.743], [1.976, 9.306, 5.346], [8.119, 7.343, 0.01], [4.054, 8.779, 8.888], [8.974, 4.004, 0.169], [9.607, 4.591, 2.681], [1.147, 0.655, 5.475], [1.511, 1.798, 4.604], [5.783, 4.118, 3.545], [0.042, 5.093, 7.013], [6.533, 8.654, 3.077], [0.007, 1.186, 9.632], [7.54, 7.965, 8.769], [2.936, 2.744, 9.52], [7.072, 2.771, 6.751], [0.534, 4.093, 9.495], [0.686, 3.533, 3.099]], "Si": [[2.372, 4.135, 0.867], [5.353, 9.143, 7.745], [5.847, 4.194, 7.045], [2.138, 2.812, 6.04], [3.129, 1.333, 3.861], [7.358, 0.487, 3.751], [3.916, 4.129, 8.799], [3.92, 1.666, 0.754], [9.08, 9.828, 7.298], [9.225, 5.868, 9.809], [4.174, 2.08, 6.46], [5.282, 1.245, 3.267], [4.763, 9.472, 0.509], [7.766, 2.46, 4.966], [8.714, 7.961, 6.007], [8.001, 5.536, 6.902], [1.169, 2.501, 8.882], [8.468, 4.917, 4.164], [0.361, 6.2, 1.974], [7.838, 7.366, 3.868]]}}, "structure_relaxed_by_dft": {"cubic_cell_side_angstrom": 9.871, "positions_angstrom": {"C": [[2.854, 4.471, 6.271], [8.125, 3.543, 7.494], [4.537, 6.103, 3.917], [8.07, 3.155, 9.059], [0.923, 8.592, 8.794], [9.448, 0.197, 2.026], [5.415, 0.998, 7.207], [2.329, 5.726, 5.97], [1.79, 7.541, 8.678], [1.546, 8.527, 2.214], [3.994, 8.539, 1.995], [5.511, 6.877, 5.918], [8.138, 7.914, 1.289], [6.944, 9.328, 8.877], [8.31, 1.575, 9.385], [2.692, 9.349, 2.023], [7.378, 1.218, 0.774], [8.678, 3.909, 1.597], [3.112, 7.832, 9.253], [6.677, 3.352, 9.621], [0.296, 1.1, 6.477], [1.538, 2.981, 2.085], [3.296, 9.602, 4.759], [7.237, 8.99, 1.659], [5.254, 2.458, 1.706], [0.573, 7.258, 5.927], [9.344, 3.458, 5.212], [4.907, 3.729, 2.468], [1.815, 7.961, 5.615], [4.096, 4.066, 6.927], [7.669, 0.707, 8.227], [2.695, 0.836, 1.762], [0.259, 9.679, 8.897], [0.584, 2.934, 4.309], [3.982, 5.926, 2.648], [8.009, 0.435, 1.992], [4.273, 8.67, 4.432], [4.276, 7.22, 4.964], [2.884, 7.002, 5.598], [0.542, 5.288, 8.508], [9.102, 7.641, 2.437], [6.113, 5.558, 5.678], [5.474, 5.149, 4.376], [1.924, 7.174, 2.095], [7.561, 3.327, 2.072], [1.54, 1.611, 1.781], [3.931, 4.64, 2.035], [0.286, 1.116, 1.273], [6.646, 2.584, 1.087], [1.679, 6.145, 8.767], [6.598, 9.74, 0.458], [5.011, 8.957, 3.144], [3.429, 7.064, 1.855], [0.157, 8.845, 2.372], [5.76, 4.072, 8.946], [3.277, 6.803, 0.394], [0.56, 2.457, 7.148], [2.801, 5.601, 9.572], [7.152, 3.563, 3.517], [6.069, 7.689, 6.842], [7.342, 7.245, 7.494], [0.888, 5.926, 6.137], [6.679, 1.483, 7.383], [9.51, 3.619, 6.742], [2.004, 9.339, 5.319], [8.132, 7.364, 0.015], [4.111, 8.658, 8.892], [8.954, 4.033, 0.135], [9.599, 4.559, 2.633], [1.208, 0.702, 5.488], [1.642, 1.949, 4.724], [5.776, 4.082, 3.528], [0.023, 5.109, 7.029], [6.529, 8.598, 3.058], [9.828, 1.179, 9.706], [7.527, 7.955, 8.772], [2.942, 2.763, 9.471], [7.079, 2.748, 6.729], [0.545, 4.081, 9.525], [0.648, 3.482, 3.058]], "Si": [[2.384, 4.1, 0.868], [5.372, 9.148, 7.726], [5.879, 4.222, 7.039], [2.118, 2.806, 6.314], [3.453, 1.557, 4.382], [7.272, 0.502, 3.773], [3.929, 4.171, 8.787], [3.949, 1.667, 0.643], [9.1, 9.824, 7.286], [9.213, 5.887, 9.804], [4.185, 2.109, 6.512], [5.191, 1.116, 3.09], [4.783, 9.422, 0.509], [7.78, 2.435, 4.958], [8.71, 7.957, 5.989], [7.991, 5.558, 6.911], [1.137, 2.474, 8.917], [8.433, 4.891, 4.092], [0.365, 6.203, 1.956], [7.833, 7.336, 3.842]]}}, "run_times": ["melt and quenches on learned NEPs in LAMMPS, and an anneal on PET-MAD-S 1.6, 6 runs (100 atoms): 5,521 to 5,740 s each on 4 vCPUs (AMD EPYC).", "r²SCAN+rVV10 relaxation in VASP, 5 runs (100 atoms): 312 to 666 s each on 16 vCPUs (AMD EPYC, Intel Xeon).", "r²SCAN response to a field in VASP, with no result, 3 runs: 44 to 2,708 s each on 16 vCPUs (AMD EPYC).", "r²SCAN+rVV10 elastic constants in VASP, 5 runs (100 atoms): 510 to 1,223 s each on 16 vCPUs (AMD EPYC).", "HSE06 levels in VASP, 4 runs (100 atoms): 52 to 89 s each on 16 vCPUs (AMD EPYC).", "r²SCAN optical spectrum in VASP, 4 runs (100 atoms): 320 to 391 s each on 16 vCPUs (AMD EPYC, Intel Xeon).", "r²SCAN response to a field in VASP (100 atoms): 2,124 s on 16 vCPUs (AMD EPYC).", "a step, with no result: 316 s on 16 vCPUs (AMD EPYC)."]}